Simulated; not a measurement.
{"formula": "C4H10O6Zn", "space_group": "C2/c", "property": "band gap", "method": {"name": "HSE06, without phonons or spin–orbit coupling, but for the values that name the coupling", "program": "dft", "known_error": "In our tests on crystals of molecules or rare-gas atoms, HSE06's gap was 2 to 4.6 eV narrower than our G₀W₀'s and 3.8 narrower than one measured band gap, though 0.3 above one edge of absorption."}, "notes": ["Coordinates of k are in the reciprocal axes of the conventional cell."], "structure": {"cell": {"a": 13.796, "b": 5.242, "c": 10.86, "beta": 102.13}, "sites": [["Zn", "4e", 0, 0.1368, 0.25], ["H", "8f", 0.0794, 0.1445, 0.9415], ["H", "8f", 0.101, 0.2766, 0.8186], ["H", "8f", 0.1624, 0.2128, 0.6193], ["H", "8f", 0.1471, 0.4088, 0.4824], ["H", "8f", 0.2475, 0.4601, 0.6116], ["C", "8f", 0.1099, 0.4121, 0.1444], ["C", "8f", 0.1692, 0.4059, 0.5846], ["O", "8f", 0.0638, 0.2257, 0.0845], ["O", "8f", 0.0927, 0.1081, 0.8569], ["O", "8f", 0.1055, 0.4403, 0.2594]], "relaxed_in": "r²SCAN+rVV10", "starting_structure": "a measured one from the Crystallography Open Database"}, "values": {"band_gap_eV": 6.97, "gap_type": "indirect, but nearly direct", "valence_top_at": "zone-boundary point k = (1, 0, 0)", "conduction_bottom_at": "Γ", "least_direct_gap_eV": 6.98, "least_direct_gap_at": "Γ", "band_gap_with_spin_orbit_eV": 6.97}, "ground_state": {"method": "r²SCAN+rVV10", "program": "dft", "energy_above_hull_meV_per_atom": 71, "band_gap_eV": 5.52, "magnetic_order": "none"}, "notes_on_the_results": {"notes": ["Spin–orbit coupling doesn't change the gap in r²SCAN on this structure, and so is taken not to change HSE06's.", "The remaining notes are on the crystal's structure and ground state.", "Its volume ends 7% smaller than in the measured structure from which it began. The calculation leaves out thermal and zero-point expansion."]}, "run_times": {"this_property": ["HSE06 single point with band energies (42 atoms, 16 k-points, bands at 4 k-points): 33 s on 16 vCPUs (Intel Xeon).", "r²SCAN single point (42 atoms, 30 k-points): 15 s on 4 vCPUs (Intel Xeon).", "r²SCAN single point (42 atoms, 98 k-points): 17 s on 16 vCPUs (Intel Xeon).", "r²SCAN single point with band energies, 4 runs (42 atoms, 30 k-points): from 7 s (bands at 31 k-points) to 16 s (bands at 79 k-points) on 16 vCPUs, summing to 45 s.", "r²SCAN+SOC single point with band energies (42 atoms, 30 k-points, with a search for the band edges over many further k-points): 32 s on 16 vCPUs (Intel Xeon).", "Together these used 35 vCPU-minutes.", "Of these, the runs added for a study of the band edges with spin–orbit coupling (methods run: r²SCAN, r²SCAN+SOC) used 26 vCPU-minutes.", "A calculation may also rest on runs that weren't added for it."]}}